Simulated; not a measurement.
{"formula": "Sr3Rh6Bi5", "space_group": "Pmmn", "property": "plasma frequency and Fermi velocity", "method": {"name": "r²SCAN", "program": "The DFT code and BoltzTraP2 26.3.1", "known_error": "In our tests on 28 metals, its plasma frequencies missed the measured ones by 13% in the median and were mostly too high, most of all in the magnets Fe and FeSn, at 1.7 and 2.6 times the measured."}, "notes": ["BoltzTraP2 interpolated the bands from 2760 irreducible k-points. The sums over the Fermi surface are at 300 K, without spin–orbit coupling. The plasma frequency is Drude's, unscreened. All electrons are taken to have one mean free path λ, which isn't calculated. Correlations that make electrons heavier are left out."], "structure": {"origin_choice": 2, "cell": {"a": 4.391, "b": 13.304, "c": 11.279}, "sites": [["Sr", "2a", 0.25, 0.25, 0.2419], ["Sr", "4e", 0.25, 0.584, 0.2402], ["Rh", "2b", 0.25, 0.75, 0.5034], ["Rh", "2b", 0.25, 0.75, 0.9878], ["Rh", "4e", 0.25, 0.0852, 0.4985], ["Rh", "4e", 0.25, 0.5684, 0.8767], ["Bi", "2a", 0.25, 0.25, 0.6369], ["Bi", "4e", 0.25, 0.1174, 0.9871], ["Bi", "4e", 0.25, 0.5806, 0.6381]], "relaxed_in": "r²SCAN", "starting_structure": "a calculated one from the Alexandria database"}, "values": {"plasma_frequency_eV": 2.57, "rms_fermi_velocity_1e5_m_per_s": 3.09, "resistivity_times_mean_free_path_1e-16_ohm_m2": 24.5, "lowest_plasma_frequency_eV": 1.38, "highest_plasma_frequency_eV": 3.58, "resistivity_times_mean_free_path_along_best_axis_1e-16_ohm_m2": 13.1, "resistivity_times_mean_free_path_along_worst_axis_1e-16_ohm_m2": 73.3}, "ground_state": {"method": "r²SCAN", "program": "dft", "energy_above_hull_meV_per_atom": 25, "magnetic_order": "none"}, "notes_on_the_results": {"notes": ["The plasma frequency is 3.58 eV along a, 2.27 along b and 1.38 along c, with a root mean square of 2.57. On their own k-mesh, these sums have 0.63 states per eV and atom at the Fermi level.", "The resistivity times λ is 13.1 × 10⁻¹⁶ Ω m² along a, 30.6 along b and 73.3 along c, with a harmonic mean of 24.5."]}, "run_times": {"this_property": ["r²SCAN single point with band energies, 17 runs (28 atoms, 84 k-points): from 45 s (bands at 30 k-points) to 5.6 min (bands at 320 k-points) on 16 vCPUs (Intel Xeon), summing to 54 min.", "BoltzTraP2, band interpolation and Boltzmann transport, 6 runs (28 atoms, 16 bands): from 2 s (30 irreducible k-points) to 58 s (2,760 irreducible k-points) on 4 vCPUs (AMD EPYC), summing to 82 s.", "Together these used 14 vCPU-hours."]}}